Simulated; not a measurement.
{"formula": "Ca3Zn4Al7", "space_group": "C2/m", "property": "optical response and colour of a metal", "method": {"name": "r²SCAN", "program": "dft", "known_error": "In our tests on 21 metals, its reflectance near 633 nm missed the measured one by 4 percentage points in the median, but by 19 to 28 in copper, TiN and AuAl₂, and in an earlier test by 38 in VN."}, "notes": ["The spectrum is that of independent particles, without local fields or spin–orbit coupling. The free electrons' damping isn't calculated, but taken as 0.1 eV. The transitions between bands are smeared by 0.1 eV, and their lifetimes, which would smooth peaks and dips, are left out.", "A reflectance is a flat surface's at normal incidence, and the colour is that of its mirror reflection in daylight. They and ε are means over polarisations. The film is free-standing and has that mean ε, and the sunlight is AM1.5G. The sphere is far smaller than the wavelength, and a value for a range is a mean over photon energy. The dip is the lowest clear local minimum from 390 to 750 nm, and its place is only rough.", "The lowest plasmon is taken as the first energy at which ε₁ rises through zero with an ε₂ under 2, or under 5 if that zero is sharp. The strongest peak of energy loss can lie far higher. Over 8 eV ε₁ often grazes zero, so the plasmon can be many eV wide, and another zero could have counted. Its energy hasn't been tested against measurement."], "values": {"unscreened_plasma_energy_of_free_electrons_eV": 4.51, "least_unscreened_plasma_energy_over_polarisations_eV": 3.86, "polarisation_of_plasmon_and_onset": "in the direction in which the crystal conducts best", "lowest_plasmon_eV": 13.51, "interband_onset_eV": null, "reflectance_percent": {"450 nm": 65, "550 nm": 62, "633 nm": 61, "650 nm": 62}, "permittivity_at_633_nm": {"ε1": -5.1, "ε2": 25}, "dip_in_reflectance": {"wavelength_nm": 620, "reflectance_percent": 61}, "interband_ε2": {"0.5 eV": 84, "0.75 eV": 56, "1 eV": 45, "1.25 eV": 34, "1.5 eV": 29, "2 eV": 25, "3 eV": 16, "5 eV": 4.5}, "plasmonic_quality_−ε1/ε2_at_633_nm": 0.2, "colour_CIELAB": {"L*": 83, "a*": 1, "b*": -2, "C*": 2}, "sunlight_absorbed_by_an_opaque_piece_percent": 33, "daylight_through_a_10_nm_film_percent": 17, "width_of_hyperbolic_range_eV": 0.0, "absorption_of_a_small_sphere_in_water_um2_per_um3": {"400 to 700 nm": 12, "700 to 1350 nm": 4.3}, "mean_interband_ε2_from_800_to_2500_nm": 47}, "structure": {"cell": {"a": 15.932, "b": 4.244, "c": 9.896, "beta": 127.03}, "sites": [["Ca", "2a", 0, 0, 0], ["Ca", "4i", 0.3073, 0, 0.3021], ["Zn", "4i", 0.1272, 0, 0.8427], ["Zn", "4i", 0.3419, 0, 0.7267], ["Al", "2c", 0, 0, 0.5], ["Al", "4i", 0.1571, 0, 0.4261], ["Al", "4i", 0.3323, 0, 0.9809], ["Al", "4i", 0.4934, 0, 0.6997]], "relaxed_in": "r²SCAN", "starting_structure": "a calculated one from the Alexandria database"}, "ground_state": {"method": "r²SCAN", "program": "dft", "energy_above_hull_meV_per_atom": 47, "magnetic_order": "none"}, "notes_on_the_results": {"notes": ["The free electrons' plasma energy is 4.51 eV (5.2 along b, 4.4 at 8° from a and 3.9 nearly perpendicular to the ab plane). The plasmon is given for light polarised in the direction in which the crystal conducts best. That polarisation's ε₁ first rises through zero at 1.46 eV, but with an ε₂ of 26 that is too damped to count as a plasmon. The lowest zero that is sharp, or has little loss, is the plasmon at 13.51 eV.", "For light polarised in the direction in which the crystal conducts best, the ε₂ of the transitions between bands is already over 1 at 0.3 eV, the lowest energy that is looked at, so no onset is given. A clear window, in which it stays under 1 just above the plasmon, is looked for only where the plasmon lies under 5 eV.", "At 633 nm, depending on the polarisation, the reflectance runs from 58 to 65%, a contrast of 7 points.", "The absorption of a small sphere of it in water has no strong, clear peak between 0.5 and 5 eV, but rises to 95 μm² per μm³ by 5 eV. The sphere's plasmon needs ε₁ near −3.5 and a small ε₂.", "From 1.47 eV to 1.82 eV, ε₁ is negative for one polarisation and positive for another. But to count as hyperbolic it has to be larger in size than ε₂ in both, and no such range is 0.05 eV wide. Within that stretch it comes nearest at 1.72 eV, where ε is −9.5 + 22i at 19° from c and 1.5 + 28i along b."]}, "run_times": {"this_property": ["r²SCAN single point with independent-particle optics (14 atoms, 240 k-points, 120-point k-mesh for the optics, 145 bands, k·p interpolation between the k-points): 51 s on 16 vCPUs (AMD EPYC)."]}}